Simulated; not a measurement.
{"formula": "Ti3RhPt2", "space_group": "P4/mmm", "property": "magnetic ground state among collinear orders", "method": {"name": "r²SCAN", "program": "dft", "known_error": "On metals with no moment on V to Ni or in an f shell in our tests, it told rightly whether a magnet has a net moment or is an antiferromagnet in 4 of 7, gave moments to 7 of 18 that have no magnetic order, and made weak magnets' moments several times too large. Its competing phases and elements may have used any of our builds. Put on one zero, their energies agreed within 0.13 meV per atom in nine of ten, but about one magnetic run in fifty ended in another state."}, "notes": ["The moments are spins alone, and a site's is that within a sphere whose radius is about 0.4 of its atom's shortest bond.", "A label such as Ti1 counts that element's sites, in the structure's order.", "The values with spin–orbit coupling rest on a further run, with no atom moved and the spins started along c. All the others leave it out.", "r²SCAN can give a metal moments that are too large, or that the real one lacks, and can choose the wrong order."], "caution": "Some of these results are doubtful; see the notes after them.", "values": {"magnetic_order": "antiferromagnetic", "kind_of_order_is_decided_in_this_method": true, "net_moment_μB_per_formula_unit": 0.0, "site_moments_μB": {"Ti1": [0.62, -0.62], "Ti2": [0.45, -0.45]}, "with_spin_orbit": {"sizes_of_spin_moments_μB": {"Ti": {"from": 0.44, "to": 0.63}}}, "without_it_on_the_same_k_points": {"sizes_of_spin_moments_μB": {"Ti": {"from": 0.43, "to": 0.63}}}, "list_of_orders": [{"order": "the ground state's order (spins opposed in none of the Ti1–Ti1 pairs at 2.85 Å, all of the Ti2–Ti2 pairs at 3.55 Å and all of the Ti1–Ti2 pairs at 3.85 Å)", "energy_meV_per_magnetic_atom": -10.8}, {"order": "spins opposed in none of the Ti1–Ti1 pairs at 2.85 Å, all of the Ti2–Ti2 pairs at 3.55 Å and half of the Ti1–Ti2 pairs at 3.85 Å", "energy_meV_per_magnetic_atom": -7.1}, {"order": "spins opposed in none of the Ti1–Ti1 pairs at 2.85 Å, none of the Ti2–Ti2 pairs at 3.55 Å and all of the Ti1–Ti2 pairs at 3.85 Å", "energy_meV_per_magnetic_atom": -6.1}, {"order": "parallel spins", "energy_meV_per_magnetic_atom": 0}]}, "structure": {"cell": {"a": 2.847, "c": 11.231}, "sites": [["Ti", "1a", 0, 0, 0], ["Ti", "2g", 0, 0, 0.3419], ["Rh", "1d", 0.5, 0.5, 0.5], ["Pt", "2h", 0.5, 0.5, 0.171]], "relaxed_in": "r²SCAN", "starting_structure": "a calculated one from the Alexandria database"}, "ground_state": {"method": "r²SCAN", "program": "dft", "energy_above_hull_meV_per_atom": 35}, "notes_on_the_results": {"notes": ["By their coarse meshes of k-points, the list's energies can be several meV off.", "Spins are parallel out to 2.85 Å, and opposed in all of the Ti2–Ti2 pairs at 3.55 Å and in all of the Ti1–Ti2 pairs at 3.84 Å. The spins form alternating (001) layers, 3.5 to 3.8 Å apart.", "This is the lowest state found from 14 collinear starts. The list's distances and energies, per Ti, are from rougher runs with fewer k-points, on the structure relaxed from parallel spins. With the two compared states relaxed and with the full k-points, this state lies 11.7 meV per Ti below parallel spins. The list leaves out further states, from −4.1 up."]}}